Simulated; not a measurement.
{"formula": "Cu3(PF6)F6", "space_group": "Im-3m", "property": "lattice thermal conductivity", "of": {"temperature_K": 300}, "method": {"name": "harmonic phonons by finite displacements in r²SCAN", "program": "Our DFT code for the forces and phonopy 4.13 for the interpolation, with our own scripts for the force constants and sums", "known_error": "In our tests of r²SCAN, 11 of 136 crystals with a measured structure had an imaginary mode, and in 7 crystals whose lowest mode was at 20i to 73i cm⁻¹, VASP's lay within 9 cm⁻¹ of it."}, "notes": ["The electrons are smeared by 0.15 eV, which weakens any anomaly that comes from the Fermi surface.", "The k-points can move a metal's low modes far: in our tests a denser mesh raised one by half in one metal, and made a large imaginary one real in another.", "The spectrum is that of this magnetic state, and weak moments that the real metal lacks could hide an instability.", "The remaining notes are on the crystal's structure and ground state.", "Without a U, r²SCAN can turn an insulating oxide or halide with moments into a metal.", "r²SCAN can give a metal moments that are too large, or that the real one lacks, and can choose the wrong order."], "caution": "Some of these results are doubtful; see the notes after them.", "structure": {"cell": {"a": 7.516}, "sites": [["Cu", "6b", 0, 0.5, 0.5], ["P", "2a", 0, 0, 0], ["F", "12d", 0.25, 0, 0.5], ["F", "12e", 0.214, 0, 0]], "relaxed_in": "r²SCAN", "starting_structure": "a calculated one from the Materials Project"}, "values": {"conductivity_W_per_m_K": null}, "ground_state": {"method": "r²SCAN", "program": "our DFT code", "energy_above_hull_meV_per_atom": 56, "magnetic_order": "antiferromagnetic"}, "notes_on_the_results": {"notes": ["No conductivity was calculated, since the Boltzmann equation needs every phonon to be real.", "The imaginary modes weren't calculated again with more k-points, although too few can make one where the bands are steep.", "There are imaginary modes at 3 of the 3 wavevectors that were calculated. The lowest calculated mode is 82i cm⁻¹ at H. It has 100% of its kinetic energy on F. F moves furthest. So in r²SCAN the crystal would distort at 0 K, but that functional can invent such a mode in a magnetic metal. In our test it gave a stable ferromagnet (hcp Co) a mode of about 250i cm⁻¹ in two codes, where PBEsol has a real one at 266 cm⁻¹.", "The remaining notes are on the crystal's structure and ground state.", "The ground state's Fermi level lies about 0.1 eV below a gap of about 1.2 eV, with 2 holes between them for every 32 atoms."]}, "run_times": {"this_property": ["Our DFT code, r²SCAN single point, 17 runs (spin-polarised): from 12 s (32 atoms, 108 k-points) to 2.0 min (64 atoms, 54 k-points) on 16 vCPUs (AMD EPYC), summing to 20 min.", "phonopy, phonon spectrum and thermal properties from given force constants (16 atoms): 2 s on 4 vCPUs (Intel Xeon).", "phonopy, phonon density of states from given force constants (16 atoms): 2 s on 4 vCPUs (Intel Xeon).", "Together these used 5.3 vCPU-hours."]}}